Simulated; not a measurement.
{"series": "Loss of SMe from Mg(SMe)Z as a radical, in the gas", "what_changes": "the ligand Z, which stays", "about": "These values are gathered from the members' own records, and the series may have further members that aren't given here. A pair of members is compared in the methods that have both. The methods disagree on it if two put it in opposite orders, each by more than any stated margin, and it's otherwise too close to tell if one is within that margin. Signs are counted likewise. A percentage is null where the mean size is within the margin. Agreement between methods doesn't show that they're right.", "quantities": [{"quantity": "the reaction's enthalpy at 298 K, in kJ/mol", "methods_and_checks": ["Single points, in Gaussian bases, on PBE0-D3(BJ) structures, with shared vibrational and spin–orbit terms. CCSD(T) is in a triple-zeta basis, with MP2's correction to quadruple zeta. A member may never have been made. The check that follows covers only the members that are marked as within it. On 36 measured main-group bond enthalpies (nearly all to H, halogens or alkyls, and none of them to Ga or In), ωB97M-V is off by a mean of 10 kJ/mol (3.1%), and passes the marks that were set beforehand."], "members": [{"member": "MgCp(SMe) (Z = Cp)", "ωB97M-V": 324.4, "PBE0-D3(BJ)": 304.5, "r²SCAN-D4": 301.8, "ωB97M(2)": 306.9, "CCSD(T)": 315.6}, {"member": "MgCl(SMe) (Z = Cl)", "ωB97M-V": 311.8, "PBE0-D3(BJ)": 293.6, "r²SCAN-D4": 291.9, "ωB97M(2)": 295.7, "CCSD(T)": 306.4}, {"member": "Mg(SMe)2 (Z = SMe, methanethiolato)", "ωB97M-V": 312.5, "PBE0-D3(BJ)": 293.9, "r²SCAN-D4": 293.1, "ωB97M(2)": 300.8, "CCSD(T)": 308.7}], "agreement": {"margin": 4.0, "all methods": {"on_each_member's_sign": {"agree": 3, "disagree": 0}, "on_each_pair's_order": {"agree": 2, "disagree": 0, "too_close_to_tell": 1}}, "PBE0-D3(BJ) against ωB97M-V": {"on_each_member's_sign": {"agree": 3, "disagree": 0}, "on_each_pair's_order": {"agree": 2, "disagree": 0, "too_close_to_tell": 1}, "mean_difference": -18.9, "mean_absolute_difference_as_percent_of_the_mean_size": 6.0, "mean_absolute_difference_in_changes_between_members_as_percent_of_their_mean_size": 13.5}, "r²SCAN-D4 against ωB97M-V": {"on_each_member's_sign": {"agree": 3, "disagree": 0}, "on_each_pair's_order": {"agree": 2, "disagree": 0, "too_close_to_tell": 1}, "mean_difference": -20.6, "mean_absolute_difference_as_percent_of_the_mean_size": 6.5, "mean_absolute_difference_in_changes_between_members_as_percent_of_their_mean_size": 25.4}, "ωB97M(2) against ωB97M-V": {"on_each_member's_sign": {"agree": 3, "disagree": 0}, "on_each_pair's_order": {"agree": 2, "disagree": 0, "too_close_to_tell": 1}, "mean_difference": -15.1, "mean_absolute_difference_as_percent_of_the_mean_size": 4.8, "mean_absolute_difference_in_changes_between_members_as_percent_of_their_mean_size": 46.0}, "CCSD(T) against ωB97M-V": {"on_each_member's_sign": {"agree": 3, "disagree": 0}, "on_each_pair's_order": {"agree": 2, "disagree": 0, "too_close_to_tell": 1}, "mean_difference": -6.0, "mean_absolute_difference_as_percent_of_the_mean_size": 1.9, "mean_absolute_difference_in_changes_between_members_as_percent_of_their_mean_size": 39.7}}}, {"quantity": "the length of the bond that breaks, in Å", "methods_and_checks": ["Relaxed in PBE0-D3(BJ), in the DFT code. On 33 measured gas-phase bond lengths, PBE0-D3(BJ) is off by a mean of 0.009 Å (0.5%), and passes the marks that were set beforehand."], "members": [{"member": "MgCp(SMe) (Z = Cp)", "PBE0-D3(BJ)": 2.292}, {"member": "MgCl(SMe) (Z = Cl)", "PBE0-D3(BJ)": 2.275}, {"member": "Mg(SMe)2 (Z = SMe, methanethiolato)", "PBE0-D3(BJ)": 2.284}]}]}